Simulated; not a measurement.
{"material": "amorphous SiO₂/largely crystalline HfO₂ with an oxide layer of 50% Ac and 50% Ge", "family": "dipole layers between amorphous silica and largely crystalline hafnia", "design": {"dopant": "Ge", "codopant": "Ac", "share": 50}, "added_cations_1e14_per_cm2": {"Ac": 3.63, "Ge": 3.63}, "method": "Learned potentials made this structure. NEP89 quenched the two films, and PET-MAD relaxed them, and then, with every mass set to 25 u, melted the middle of the stack at 5000 K, held it at 3200 K for 4.5 ps, cooled it to 1400 K in 9 ps and then to 100 K, and relaxed it. r²SCAN at 500 eV (PAW, Γ point, dipole correction) then relaxed it for up to 12 steps, towards 0.12 eV/Å. Atoms tagged 0 stayed where the potentials put them, and those tagged 2 moved as one body. The undoped stacks' and crystalline oxides' values were calculated beforehand in the DFT code, with the same PAW files. A threshold shift is the vacuum step of a blank, which is the same stack with a layer of HfO₂, less this stack's.", "check_against_measurements": "This method missed its check: for six elements, differences between mean shifts were 0.32 V off, where 0.25 was allowed and predicting no change gives 0.44. That supports a large change's direction, and not its size. The other quantities are unchecked. No measured shift was compared for Ac. No measured shift was compared for Ge.", "limits": "There is no silicon channel, gate metal or fixed charge, and the layer was put at the interface by hand. The potentials have no explicit long-range electrostatics. PET-MAD's energies favour large dipoles more than r²SCAN's do, so it probably exaggerates differences between layers. The slab's free faces can set its gap. The melt's height is fixed by an assumed volume for each oxide, which the added thickness mostly repeats.", "note": "This is one small glass. Its step scatters from glass to glass by 0.6 to 1.2 V, depending on the layer, so only the mean of many is a prediction. A state's shares are as the DFT code divides it among the atoms, and another division would give other shares.", "zero_of_the_shifts": "The blank only adds HfO₂ to HfO₂, which should shift nothing, yet its vacuum step lies 0.26 ± 0.05 V from that of the stack with no layer, for an unknown cause. So the zero of these shifts is unsure by about that much, and those from the blank were mostly more negative than the measured ones.", "threshold_shift_of_all_cells_V": {"mean": -0.442, "standard_error": 0.082, "cells": 124, "mean_from_the_stack_with_no_layer": -0.177}, "r2SCAN": {"vacuum_step_hafnia_less_silica_eV": -1.05, "slab_gap_eV": 3.601, "highest_filled_state_shares": {"O": 0.95, "Si": 0.0, "Hf": 0.05, "Ge": 0.0, "Ac": 0.0}, "lowest_empty_state_shares": {"O": 0.43, "Si": 0.0, "Hf": 0.55, "Ge": 0.01, "Ac": 0.01}, "threshold_shift_V": 0.082, "largest_force_left_eV_per_angstrom": 0.12, "dopants": {"Ac": {"effective_coordination_number": 5.8, "oxygen_bond_angstrom": 2.542, "share_of_its_oxygens_on_Si": 0.22, "share_of_its_oxygens_on_Hf": 0.7}, "Ge": {"effective_coordination_number": 3.94, "oxygen_bond_angstrom": 1.745, "share_of_its_oxygens_on_Si": 0.21, "share_of_its_oxygens_on_Hf": 0.43}}, "Si_O_Si_bridges": 42, "oxygens_on_one_Si": 12, "O_O_bonds": 0}, "structure_from_the_learned_potentials": {"cell_angstrom": [10.5, 10.5, 30.0], "elements": "O O O Si O O Si O O Si Si Si O O Si Si O Si O Si O Si Si Si O O Si O Si O O O Si Si O O Si O O Si O O Si O O O O O O O O O O Si O Si Si O O Si O O O O O O O O Si O O O O Hf Hf O O O O O O O O Hf Hf O O Hf O O O Hf O O O O Hf Hf O O O O Hf O Hf O O O Hf O Hf Hf O O O O O Hf Hf Hf O O O Hf Hf O O Hf O Hf O O O Hf O Hf O O O O Hf O Hf O Ge O O O O O O Ac O O O O Ac Ge O O Ac O Ac Ge Ge O", "tags": "0110111100111100010000100000110111010111101111010000110011100111100010102121122122212112121111111122221112222122121112211221221112222211211222111111111111111111111111", "positions_angstrom": [[9.99, 1.163, 5.553], [7.546, 1.211, 11.126], [4.964, 6.834, 18.753], [6.334, 0.602, 7.343], [10.401, 8.476, 9.498], [5.912, 7.483, 15.376], [8.87, 4.118, 17.588], [0.899, 9.891, 11.414], [8.33, 4.993, 8.046], [7.31, 4.896, 9.31], [0.298, 1.876, 9.44], [4.641, 8.757, 10.103], [8.449, 9.372, 10.829], [10.463, 3.148, 10.373], [10.016, 8.405, 7.934], [2.273, 7.023, 7.163], [2.165, 5.665, 6.265], [9.482, 5.972, 13.414], [5.89, 4.426, 8.63], [10.462, 2.546, 6.342], [2.137, 4.033, 8.335], [7.879, 7.685, 6.12], [4.638, 4.638, 13.442], [8.198, 4.75, 6.429], [9.816, 9.944, 7.433], [5.176, 10.099, 6.791], [4.969, 8.501, 7.013], [7.59, 0.715, 6.325], [7.001, 2.704, 11.458], [6.668, 6.171, 10.122], [8.616, 7.689, 7.558], [5.499, 5.324, 12.269], [0.423, 4.212, 11.48], [10.008, 9.711, 10.478], [2.608, 6.528, 8.688], [7.674, 3.743, 10.385], [9.007, 10.452, 6.108], [0.992, 3.427, 12.771], [4.035, 5.031, 10.184], [7.213, 10.351, 10.334], [3.129, 1.003, 11.9], [3.49, 7.952, 6.569], [5.192, 5.975, 10.835], [9.701, 7.59, 13.555], [9.815, 0.67, 9.834], [5.386, 2.457, 11.167], [8.546, 9.016, 5.356], [9.777, 5.29, 11.952], [6.987, 0.029, 8.708], [0.841, 7.789, 7.213], [8.214, 6.169, 5.586], [1.482, 3.083, 5.982], [4.498, 7.436, 11.048], [4.414, 1.894, 12.343], [6.249, 7.796, 6.275], [5.566, 3.624, 7.231], [2.587, 5.134, 9.489], [0.266, 5.453, 14.343], [1.786, 1.26, 9.705], [2.477, 4.132, 6.75], [10.492, 2.224, 7.925], [9.635, 2.944, 14.952], [5.797, 9.674, 10.764], [3.215, 9.532, 10.166], [8.02, 5.78, 14.03], [5.664, 2.043, 7.543], [4.088, 3.887, 6.602], [4.992, 8.235, 8.602], [2.271, 0.177, 10.817], [6.736, 4.058, 6.182], [1.55, 5.151, 10.747], [9.41, 3.754, 5.999], [3.544, 0.458, 22.63], [8.954, 0.485, 20.439], [2.132, 5.715, 23.115], [5.251, 0.973, 13.366], [10.111, 9.221, 20.885], [8.753, 2.216, 24.594], [8.754, 9.212, 24.596], [2.326, 5.768, 20.934], [1.017, 0.466, 22.829], [6.268, 3.967, 22.83], [0.695, 9.216, 24.641], [6.352, 5.608, 19.545], [10.048, 0.465, 24.222], [10.331, 0.273, 18.853], [8.722, 2.511, 17.51], [2.133, 9.215, 23.115], [2.6, 4.513, 18.734], [8.754, 5.717, 24.597], [7.742, 0.497, 18.695], [9.068, 3.752, 20.666], [7.554, 2.221, 20.875], [3.448, 5.602, 13.943], [7.628, 5.725, 21.091], [5.086, 0.977, 19.104], [3.847, 7.344, 20.425], [6.609, 2.278, 18.544], [8.796, 7.46, 22.637], [3.503, 9.213, 24.588], [8.796, 0.46, 22.638], [0.694, 2.216, 24.642], [0.868, 9.193, 19.361], [2.394, 9.493, 20.702], [0.984, 5.754, 19.238], [6.269, 0.468, 22.829], [3.543, 3.962, 22.632], [1.015, 3.965, 22.827], [4.796, 7.465, 24.216], [2.255, 6.703, 16.115], [7.384, 9.216, 23.122], [2.131, 2.216, 23.114], [6.146, 2.869, 16.756], [5.942, 2.215, 24.643], [4.89, 9.047, 20.425], [4.898, 5.695, 20.988], [10.143, 2.185, 20.661], [4.796, 0.464, 24.215], [10.048, 3.964, 24.221], [7.439, 3.492, 15.01], [2.962, 2.174, 20.837], [1.018, 7.464, 22.828], [6.269, 7.467, 22.831], [3.609, 4.059, 20.433], [4.796, 3.965, 24.216], [5.943, 5.715, 24.644], [4.036, 8.764, 17.046], [7.822, 7.871, 14.723], [7.222, 9.397, 13.628], [7.383, 2.216, 23.121], [3.501, 2.213, 24.585], [3.503, 5.716, 24.586], [0.696, 5.714, 24.641], [10.048, 7.464, 24.221], [5.272, 3.792, 19.281], [8.877, 7.484, 20.538], [3.545, 7.461, 22.63], [1.257, 9.315, 17.22], [7.66, 9.191, 20.907], [8.793, 3.964, 22.638], [7.383, 5.716, 23.123], [5.943, 9.217, 24.643], [3.94, 0.358, 20.593], [7.613, 7.144, 18.992], [6.522, 0.328, 14.339], [8.138, 4.863, 16.4], [7.298, 3.13, 12.971], [8.382, 8.915, 16.257], [5.561, 4.369, 14.744], [7.676, 1.382, 15.043], [7.854, 4.198, 18.955], [6.348, 9.061, 18.34], [1.938, 3.397, 15.574], [3.897, 3.238, 13.069], [2.361, 7.485, 18.875], [10.314, 4.613, 18.074], [3.721, 4.559, 16.479], [0.624, 3.682, 14.504], [3.456, 8.837, 14.266], [10.142, 5.51, 20.668], [1.936, 7.28, 13.587], [5.644, 10.232, 15.765], [9.565, 0.521, 16.57], [4.732, 8.77, 15.396], [2.443, 8.057, 17.146], [10.344, 7.478, 19.03]]}, "structure_after_r2SCAN": {"cell_angstrom": [10.5, 10.5, 30.0], "elements": "O O O Si O O Si O O Si Si Si O O Si Si O Si O Si O Si Si Si O O Si O Si O O O Si Si O O Si O O Si O O Si O O O O O O O O O O Si O Si Si O O Si O O O O O O O O Si O O O O Hf Hf O O O O O O O O Hf Hf O O Hf O O O Hf O O O O Hf Hf O O O O Hf O Hf O O O Hf O Hf Hf O O O O O Hf Hf Hf O O O Hf Hf O O Hf O Hf O O O Hf O Hf O O O O Hf O Hf O Ge O O O O O O Ac O O O O Ac Ge O O Ac O Ac Ge Ge O", "tags": "0110111100111100010000100000110111010111101111010000110011100111100010102121122122212112121111111122221112222122121112211221221112222211211222111111111111111111111111", "positions_angstrom": [[9.99, 1.163, 5.553], [7.522, 1.199, 11.12], [4.783, 6.962, 18.698], [6.334, 0.602, 7.343], [10.38, 8.474, 9.497], [5.78, 7.51, 15.334], [8.711, 4.188, 17.558], [0.871, 9.886, 11.399], [8.33, 4.993, 8.046], [7.31, 4.896, 9.31], [0.272, 1.864, 9.439], [4.614, 8.754, 10.094], [8.421, 9.36, 10.82], [10.45, 3.148, 10.347], [10.016, 8.405, 7.934], [2.273, 7.023, 7.163], [2.165, 5.665, 6.265], [9.366, 5.925, 13.394], [5.89, 4.426, 8.63], [10.462, 2.546, 6.342], [2.137, 4.033, 8.335], [7.879, 7.685, 6.12], [4.541, 4.629, 13.416], [8.198, 4.75, 6.429], [9.816, 9.944, 7.433], [5.176, 10.099, 6.791], [4.969, 8.501, 7.013], [7.59, 0.715, 6.325], [6.97, 2.695, 11.434], [6.662, 6.162, 10.129], [8.616, 7.689, 7.558], [5.429, 5.341, 12.274], [0.394, 4.202, 11.472], [9.976, 9.708, 10.478], [2.608, 6.528, 8.688], [7.669, 3.722, 10.356], [9.007, 10.452, 6.108], [0.923, 3.391, 12.756], [4.032, 5.025, 10.16], [7.185, 10.343, 10.337], [3.1, 0.991, 11.84], [3.49, 7.952, 6.569], [5.175, 5.975, 10.832], [9.593, 7.54, 13.541], [9.78, 0.666, 9.829], [5.364, 2.456, 11.098], [8.546, 9.016, 5.356], [9.751, 5.288, 11.922], [6.987, 0.029, 8.708], [0.841, 7.789, 7.213], [8.214, 6.169, 5.586], [1.482, 3.083, 5.982], [4.476, 7.434, 11.023], [4.377, 1.899, 12.273], [6.249, 7.796, 6.275], [5.566, 3.624, 7.231], [2.578, 5.13, 9.492], [0.119, 5.383, 14.349], [1.751, 1.226, 9.664], [2.477, 4.132, 6.75], [10.492, 2.224, 7.925], [9.553, 2.857, 14.91], [5.76, 9.681, 10.75], [3.181, 9.52, 10.104], [7.889, 5.724, 13.948], [5.664, 2.043, 7.543], [4.088, 3.887, 6.602], [4.992, 8.235, 8.602], [2.241, 0.155, 10.781], [6.736, 4.058, 6.182], [1.542, 5.134, 10.749], [9.41, 3.754, 5.999], [3.367, 0.586, 22.552], [8.793, 0.604, 20.36], [1.955, 5.843, 23.037], [5.208, 0.972, 13.279], [9.94, 9.333, 20.808], [8.576, 2.344, 24.516], [8.577, 9.34, 24.518], [2.163, 5.893, 20.879], [0.84, 0.593, 22.752], [6.091, 4.094, 22.752], [0.518, 9.344, 24.564], [6.167, 5.728, 19.481], [9.871, 0.592, 24.144], [10.187, 0.4, 18.802], [8.532, 2.592, 17.463], [1.956, 9.342, 23.037], [2.402, 4.6, 18.706], [8.576, 5.844, 24.519], [7.572, 0.603, 18.663], [8.915, 3.903, 20.578], [7.373, 2.371, 20.79], [3.338, 5.539, 13.963], [7.46, 5.831, 21.014], [4.904, 1.093, 19.04], [3.683, 7.472, 20.362], [6.462, 2.375, 18.523], [8.619, 7.587, 22.559], [3.326, 9.34, 24.51], [8.619, 0.588, 22.561], [0.517, 2.344, 24.565], [0.693, 9.299, 19.284], [2.209, 9.623, 20.628], [0.82, 5.867, 19.217], [6.092, 0.595, 22.751], [3.366, 4.09, 22.554], [0.838, 4.093, 22.749], [4.619, 7.593, 24.138], [2.106, 6.72, 16.098], [7.207, 9.344, 23.044], [1.954, 2.344, 23.036], [5.976, 2.972, 16.74], [5.765, 2.343, 24.565], [4.708, 9.174, 20.38], [4.735, 5.822, 20.931], [9.957, 2.316, 20.62], [4.618, 0.592, 24.137], [9.871, 4.092, 24.143], [7.34, 3.509, 14.978], [2.79, 2.305, 20.791], [0.841, 7.592, 22.751], [6.092, 7.594, 22.753], [3.441, 4.178, 20.372], [4.619, 4.092, 24.138], [5.766, 5.842, 24.566], [3.851, 8.834, 16.96], [7.7, 7.852, 14.687], [7.144, 9.389, 13.574], [7.206, 2.344, 23.043], [3.324, 2.341, 24.507], [3.326, 5.844, 24.508], [0.519, 5.842, 24.563], [9.871, 7.592, 24.143], [5.084, 3.907, 19.207], [8.701, 7.604, 20.461], [3.368, 7.588, 22.552], [1.092, 9.372, 17.151], [7.484, 9.307, 20.843], [8.616, 4.091, 22.561], [7.206, 5.844, 23.045], [5.766, 9.345, 24.565], [3.756, 0.477, 20.52], [7.443, 7.243, 18.927], [6.426, 0.306, 14.296], [8.08, 4.927, 16.312], [7.256, 3.128, 12.936], [8.255, 8.934, 16.173], [5.478, 4.329, 14.689], [7.509, 1.4, 15.043], [7.654, 4.315, 18.878], [6.165, 9.176, 18.245], [1.833, 3.318, 15.554], [3.829, 3.236, 12.974], [2.186, 7.597, 18.835], [10.125, 4.629, 18.172], [3.652, 4.481, 16.492], [0.536, 3.632, 14.488], [3.312, 8.833, 14.184], [9.998, 5.65, 20.674], [1.791, 7.222, 13.567], [5.478, 10.243, 15.68], [9.478, 0.612, 16.474], [4.572, 8.771, 15.32], [2.273, 8.1, 17.087], [10.174, 7.57, 18.976]]}, "run_times": ["melt and quench of 2 cells with the learned potential PET-MAD, 64 runs (166 atoms): 2,563 to 6,130 s each on 4 vCPUs (AMD EPYC, Intel Xeon).", "r²SCAN relaxation, 128 runs (166 atoms): 280 to 3,673 s each on 16 vCPUs (AMD EPYC, Intel Xeon).", "HSE06 single point, 4 runs (166 atoms): 729 to 1,142 s each on 16 vCPUs (AMD EPYC)."]}